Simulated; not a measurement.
{"material": "R-3c Zr₃O(10-11) on Pnma GeSe(001)", "family": "metals on semiconductors and insulators", "design": {"substrate": "GeSe", "film": "Zr3O", "fit": 1}, "method": "One abrupt interface between two stoichiometric slabs in vacuum, at 0 K, with the film strained to the substrate. Indices are on the axes of each space group's standard setting. Each crystal was relaxed beforehand in r²SCAN+rVV10 in VASP. The learned potential PET-MAD ranked its faces and endings, and with D3 chose the arrangement, and but for magnetic metals and some other magnets set the film's thinning and inner displacements and each slab's far face, which DFT holds as they are. r²SCAN+rVV10 in our DFT code (PAW, 480 eV, dipole correction) relaxed up to 6 Å on each side of the interface, and the same atoms of each slab alone, for up to three pairs of endings. The values are those of the pair with the highest work of separation less the cost of its two cuts, which is the potential's less what the bare slabs gain in DFT. Band edges are those of the unstrained bulk crystals in HSE06, plus any spin–orbit shift from r²SCAN in VASP, lined up by the atoms' potentials in each slab's middle, and followed to the interface along any field there.", "check_against_measurements": {"summary": "The barriers were compared with published measurements on 249 pairs, whatever face was measured and with a pair's two barriers related by its measured gap, and were 0.45 eV off for electrons and 0.53 for holes (root mean square), with the largest misses on wide gaps. Their differences between two substrates under one metal beat predicting none, though for electrons only narrowly without the gaps of over 5 eV, but those between two metals on one substrate didn't: they were 0.44 eV off against 0.38, though 70% of those measured at 0.2 eV or more had the right sign. The works were compared with those of 62 pairs, mostly from liquid drops on ceramics or glass and then raised by 28% (the median by which the solid metals' calculated surface energies exceed their liquids' measured surface tensions), and were 0.76 J/m² too high on average, most of all on nitrides, SiC and diamond, and their differences were worse than predicting none (1.04 against 0.54 J/m²). The dipole is unchecked. Where two metals' barriers were calculated to differ by 0.65 eV or more, the measured difference was typically a third of that, so a ranking of metals is the calculation's, and may not hold in real contacts. The 25 electron barriers that were calculated at 0.6 eV or less, with 1.5 eV or more for holes, were 0.5 eV too low on average. About a fifth of the library was added after this comparison: most of its magnets, ordered alloys and semimetals, every crystal of over 24 atoms, and those with Pr, Nd or a noble gas. Eleven electron barriers with those metals, seven of them Cr's, were then 0.77 eV off, or 0.43 without Cr on BN, which was 2.2 eV too low. Three more were stopped unfinished.", "properties": {"electron barrier": {"bar": "missed, with an error in a change of substrate of 0.63 eV, against a bar of 0.40 and 1.31 for predicting no change", "least_change_taken_as_resolved": "0.65 eV"}, "hole barrier": {"bar": "missed, with an error in a change of substrate of 0.80 eV, against a bar of 0.40 and 1.71 for predicting no change", "least_change_taken_as_resolved": "0.8 eV"}}, "failed": {"a barrier's change between two metals on one substrate": "an error of 0.44 eV, against a bar of 0.40 and 0.38 for predicting no change", "work of separation": "an error in a change of 1.04 J/m², against a bar of 0.45 and 0.54 for predicting no change"}}, "known_limit": "Against measurements of liquid metals on crystals with a gap, this method's works of separation did worse than predicting no change. They are those of ideal, clean faces, and can be many times the measured ones, above all on diamond, SiC and nitrides.", "warnings": ["Nothing tests how far the two crystals would react in time, or whether this interface could be grown. Other faces, endings or oxygen contents can give very different values."], "caution": "Some of these results are doubtful; see the notes after them.", "substrate": {"formula": "GeSe", "space_group": "Pnma", "lattice_lengths_A": [10.904, 3.785, 4.571], "face": "(001)", "cells_in_the_ending": 1, "outer_planes_before_relaxing": "Ge, Se₂ at 1.8 Å, Ge at 2.3 Å", "on_the_relaxed_bare_face": "each element's outermost atom lies at a depth of 0.0 Å for Ge and 1.2 Å for Se", "hse06_gap_eV": 1.33, "r2scan_rvv10_gap_without_spin_orbit_coupling_eV": 1.04, "spin_orbit_coupling_included": true, "bare_ionisation_energy_eV": 4.86, "bare_electron_affinity_eV": 3.52}, "film": {"formula": "Zr3O", "space_group": "R-3c", "lattice_lengths_A": [5.644, 5.644, 15.541], "face": "(10-11)", "cells_in_the_ending": 1, "outer_planes_before_relaxing": "Zr, Zr at 0.7 Å, O at 1.2 Å, Zr at 1.6 Å", "on_the_relaxed_bare_face": "each element's outermost atom lies at a depth of 0.0 Å for Zr and 0.9 Å for O", "note": "The lattice lengths are the unstrained crystal's, and the bare levels the strained film's.", "bare_work_function_eV": 3.21}, "fit": "4 cells of Zr₃O(10-11) on 3 of GeSe(001), with [10-1-2] along [100], in 123.8 Å² and 200 atoms; the film is strained by +0.6% and +0.4% in the plane and −0.4% along its normal", "values": {"electron_barrier_eV": 0.8, "hole_barrier_eV": 0.53, "work_of_separation_J_per_m2": 2.91, "shortest_distance_across_A": 2.48, "interface_dipole_eV": -1.11}, "standard_errors": {}, "definitions": {"electron_barrier_eV": "The substrate's conduction edge less the Fermi level.", "hole_barrier_eV": "The Fermi level less the substrate's valence edge.", "work_of_separation_J_per_m2": "The energy to part the interface into two relaxed slabs, with the film still strained.", "shortest_distance_across_A": "The shortest distance between an atom of the substrate and one of the film.", "interface_dipole_eV": "How far joining raises the film's levels against the substrate's, from where a common vacuum level puts them."}, "search": ["the learned potential PET-MAD, with D3's dispersion, relaxed 48 placings of 3 pairs of endings, and has a work of separation of 2.96 J/m² for this one", "GeSe ends, before relaxing and in one cell of its face, in Ge, Se₂ at 1.8 Å, Ge at 2.3 Å", "Zr₃O ends, before relaxing and in one cell of its face, in Zr, Zr at 0.7 Å, O at 1.2 Å, Zr at 1.6 Å"], "other_endings": ["in the same DFT with Zr₃O ending in O, Zr at 0.4 Å, Zr at 1.2 Å, Zr at 1.9 Å, which ranks 0.48 J/m² behind: electron barrier 1.18 eV, hole barrier 0.15 eV, dipole −1.01 eV and work of separation 2.59 J/m², with a bare work function of 3.69 eV for Zr₃O and Zr–Se nearest across (its joined cell's furthest atom, of Se, moved 4.28 Å; less sure, for a rearranged joined cell and the start of a reaction or of mixing)", "in the same DFT with Zr₃O ending in Zr, O at 0.4 Å, Zr at 0.9 Å, Zr at 1.6 Å, which ranks 0.65 J/m² behind: electron barrier 0.87 eV, hole barrier 0.46 eV, dipole −1.27 eV and work of separation 2.27 J/m², with a bare work function of 3.13 eV for Zr₃O and Zr–Se nearest across (its joined cell's furthest atom, of Se, moved 7.28 Å; less sure, for a rearranged joined cell and the start of a reaction or of mixing)"], "bonding": "shortest distance across 2.48 Å (O–Ge, the film's atom first); contacts within 1.17 times their covalent radii and 0.7 Å of both atoms' shortest: Zr–Se 14.5 per nm² at 2.57–3.04 Å, Zr–Ge 17.0 per nm² at 2.59–3.16 Å", "structure": {"cell_A": [[0.0, 10.904, 0.0], [-11.356, 0.0, 0.0], [0.0, 0.0, 48.0]], "symbols": "Ge Se Se Ge Ge Se Se Ge Ge Se Se Ge Ge Se Se Ge Ge Se Se Ge Ge Se Se Ge Ge Se Se Ge Ge Se Se Ge Ge Se Se Ge Ge Se Se Ge Ge Se Se Ge Ge Se Se Ge Ge Se Se Ge Ge Se Se Ge Ge Se Se Ge Ge Se Se Ge Ge Se Se Ge Ge Se Se Ge Ge Se Se Ge Ge Se Se Ge Ge Se Se Ge Ge Se Se Ge Ge Se Se Ge Ge Se Se Ge Ge Se Se Ge Ge Se Se Ge Ge Se Se Ge Ge Se Se Ge Ge Se Se Ge Ge Se Se Ge Zr O Zr Zr Zr O Zr Zr Zr O Zr Zr Zr O Zr Zr Zr O Zr Zr Zr O Zr Zr Zr O Zr Zr Zr O Zr Zr Zr O Zr Zr Zr O Zr Zr Zr O Zr Zr Zr O Zr Zr Zr O Zr Zr Zr O Zr Zr Zr O Zr Zr Zr O Zr Zr Zr O Zr Zr Zr O Zr Zr Zr O Zr Zr Zr O Zr Zr", "substrate_atoms": 120, "positions_from_the_learned_potential_A": [[-4.73, 0.51, 6.93], [-6.62, 1.53, 8.29], [-4.73, 9.2, 8.21], [-6.63, 4.1, 8.75], [-6.63, 9.58, 9.89], [-4.73, 3.81, 10.42], [-6.62, 7.09, 10.5], [-4.73, 1.29, 11.07], [-4.73, 6.82, 12.2], [-6.62, 1.61, 12.76], [-4.73, 9.29, 12.86], [-6.62, 4.11, 13.34], [-6.62, 9.56, 14.57], [-4.73, 3.84, 15.05], [-6.62, 7.06, 15.15], [-4.73, 1.34, 15.63], [-4.73, 6.8, 16.85], [-6.62, 1.61, 17.33], [-4.73, 9.29, 17.43], [-6.62, 4.11, 17.91], [-6.62, 9.56, 19.14], [-4.73, 3.84, 19.62], [-6.62, 7.06, 19.72], [-4.73, 1.34, 20.2], [-4.73, 6.8, 21.42], [-6.62, 1.61, 21.9], [-4.73, 9.29, 22.0], [-6.62, 4.11, 22.48], [-6.62, 9.56, 23.71], [-4.73, 3.84, 24.19], [-6.64, 7.06, 24.39], [-4.72, 1.25, 24.71], [-4.79, 6.95, 26.2], [-6.47, 1.47, 26.57], [-4.84, 9.33, 26.64], [-5.56, 3.53, 27.48], [-5.38, 9.37, 28.94], [-4.61, 3.15, 30.06], [-7.63, 4.28, 28.31], [-5.44, 7.01, 29.91], [-0.95, 0.51, 6.93], [-2.84, 1.53, 8.29], [-0.95, 9.2, 8.21], [-2.84, 4.1, 8.75], [-2.84, 9.58, 9.89], [-0.95, 3.81, 10.42], [-2.84, 7.09, 10.5], [-0.95, 1.29, 11.07], [-0.94, 6.82, 12.2], [-2.84, 1.61, 12.76], [-0.95, 9.29, 12.86], [-2.84, 4.11, 13.34], [-2.84, 9.56, 14.57], [-0.95, 3.84, 15.05], [-2.84, 7.06, 15.15], [-0.95, 1.34, 15.63], [-0.95, 6.8, 16.85], [-2.84, 1.61, 17.33], [-0.95, 9.29, 17.43], [-2.84, 4.11, 17.91], [-2.84, 9.56, 19.14], [-0.95, 3.84, 19.62], [-2.84, 7.06, 19.72], [-0.95, 1.34, 20.2], [-0.95, 6.8, 21.42], [-2.84, 1.61, 21.9], [-0.95, 9.29, 22.0], [-2.84, 4.11, 22.48], [-2.84, 9.56, 23.71], [-0.95, 3.84, 24.19], [-2.82, 7.07, 24.5], [-0.92, 1.33, 24.71], [-0.81, 7.13, 25.97], [-2.87, 1.6, 26.41], [-0.93, 9.53, 26.37], [-3.16, 4.11, 26.53], [-1.89, 0.26, 29.49], [-1.52, 3.93, 28.59], [-2.46, 7.55, 28.65], [-0.97, 8.8, 30.04], [-8.52, 0.51, 6.93], [-10.41, 1.53, 8.29], [-8.52, 9.2, 8.21], [-10.41, 4.1, 8.75], [-10.41, 9.58, 9.89], [-8.52, 3.81, 10.42], [-10.41, 7.09, 10.5], [-8.52, 1.29, 11.07], [-8.52, 6.82, 12.2], [-10.41, 1.61, 12.76], [-8.52, 9.29, 12.86], [-10.41, 4.11, 13.34], [-10.41, 9.56, 14.57], [-8.52, 3.84, 15.05], [-10.41, 7.06, 15.15], [-8.52, 1.34, 15.63], [-8.52, 6.8, 16.85], [-10.41, 1.61, 17.33], [-8.52, 9.29, 17.43], [-10.41, 4.11, 17.91], [-10.41, 9.56, 19.14], [-8.52, 3.84, 19.62], [-10.41, 7.06, 19.72], [-8.52, 1.34, 20.2], [-8.52, 6.8, 21.42], [-10.41, 1.61, 21.9], [-8.52, 9.29, 22.0], [-10.41, 4.11, 22.48], [-10.41, 9.56, 23.71], [-8.52, 3.84, 24.19], [-10.41, 7.07, 24.21], [-8.49, 1.38, 24.79], [-8.61, 7.0, 26.03], [-10.39, 1.74, 26.42], [-8.42, 9.43, 26.44], [-10.96, 4.96, 27.19], [-10.34, 10.34, 27.58], [-9.91, 2.56, 30.0], [-10.33, 6.09, 29.52], [-7.62, 8.79, 29.86], [-1.61, 7.78, 41.07], [-8.31, 1.3, 40.86], [-0.95, 0.03, 40.46], [-10.3, 8.41, 39.74], [-9.33, 0.43, 39.02], [-11.2, 10.17, 38.61], [-1.67, 8.96, 38.18], [-6.38, 1.02, 37.46], [-10.21, 9.42, 36.69], [-8.32, 8.19, 36.28], [-9.28, 1.51, 35.86], [-7.41, 9.93, 35.12], [-6.48, 2.0, 34.31], [-8.3, 0.75, 33.92], [-10.17, 10.41, 33.64], [-0.81, 7.89, 32.9], [-7.38, 10.81, 32.02], [-11.21, 9.72, 31.98], [-9.79, 8.19, 31.15], [-10.46, 0.06, 30.3], [-7.28, 7.78, 41.07], [-2.63, 1.3, 40.86], [-6.63, 0.03, 40.46], [-4.62, 8.41, 39.74], [-3.66, 0.43, 39.02], [-5.52, 10.17, 38.61], [-7.35, 8.96, 38.18], [-0.7, 1.02, 37.46], [-4.53, 9.42, 36.69], [-2.64, 8.19, 36.28], [-3.63, 1.54, 35.88], [-1.77, 9.96, 35.22], [-0.77, 2.02, 34.38], [-2.67, 0.81, 34.04], [-4.54, 10.44, 33.59], [-6.39, 7.95, 32.6], [-1.71, 10.85, 32.24], [-5.42, 9.82, 31.76], [-3.58, 8.57, 31.06], [-4.47, 0.55, 30.55], [-4.44, 2.32, 41.07], [-11.15, 6.75, 40.86], [-3.79, 5.48, 40.46], [-1.78, 2.95, 39.74], [-0.82, 5.88, 39.02], [-2.68, 4.72, 38.61], [-4.51, 3.51, 38.18], [-9.22, 6.47, 37.46], [-1.69, 3.97, 36.69], [-11.16, 2.73, 36.28], [-0.79, 6.95, 35.89], [-10.26, 4.48, 35.19], [-9.29, 7.4, 34.35], [-11.19, 6.17, 34.03], [-1.73, 4.94, 33.56], [-3.6, 2.49, 32.79], [-10.35, 5.31, 32.17], [-2.6, 4.3, 31.7], [-1.04, 2.74, 31.04], [-1.6, 5.88, 30.5], [-10.12, 2.32, 41.07], [-5.47, 6.75, 40.86], [-9.47, 5.48, 40.46], [-7.46, 2.95, 39.74], [-6.5, 5.88, 39.02], [-8.36, 4.72, 38.61], [-10.19, 3.51, 38.18], [-3.54, 6.47, 37.46], [-7.37, 3.97, 36.69], [-5.48, 2.73, 36.28], [-6.46, 6.96, 35.79], [-4.6, 4.49, 35.1], [-3.63, 7.44, 34.35], [-5.48, 6.22, 33.85], [-7.37, 4.95, 33.49], [-9.35, 2.38, 32.75], [-4.6, 5.37, 31.96], [-8.48, 4.3, 31.77], [-7.13, 2.87, 30.79], [-7.76, 5.91, 30.39]], "relaxed_positions_A": [[-4.73, 0.51, 6.93], [-6.62, 1.53, 8.29], [-4.73, 9.2, 8.21], [-6.63, 4.1, 8.75], [-6.63, 9.58, 9.89], [-4.73, 3.81, 10.42], [-6.62, 7.09, 10.5], [-4.73, 1.29, 11.07], [-4.73, 6.82, 12.2], [-6.62, 1.61, 12.76], [-4.73, 9.29, 12.86], [-6.62, 4.11, 13.34], [-6.62, 9.56, 14.57], [-4.73, 3.84, 15.05], [-6.62, 7.06, 15.15], [-4.73, 1.34, 15.63], [-4.73, 6.8, 16.85], [-6.62, 1.61, 17.33], [-4.73, 9.29, 17.43], [-6.62, 4.11, 17.91], [-6.62, 9.56, 19.14], [-4.73, 3.84, 19.62], [-6.62, 7.06, 19.72], [-4.73, 1.34, 20.2], [-4.73, 6.8, 21.42], [-6.62, 1.61, 21.9], [-4.73, 9.29, 22.0], [-6.62, 4.11, 22.48], [-6.62, 9.56, 23.71], [-4.73, 3.84, 24.19], [-6.64, 7.05, 24.33], [-4.73, 1.25, 24.71], [-4.8, 6.96, 26.14], [-6.46, 1.5, 26.56], [-4.8, 9.35, 26.58], [-5.55, 3.55, 27.5], [-5.35, 9.29, 28.89], [-4.62, 3.13, 29.97], [-7.65, 4.33, 28.28], [-5.44, 6.97, 29.89], [-0.95, 0.51, 6.93], [-2.84, 1.53, 8.29], [-0.95, 9.2, 8.21], [-2.84, 4.1, 8.75], [-2.84, 9.58, 9.89], [-0.95, 3.81, 10.42], [-2.84, 7.09, 10.5], [-0.95, 1.29, 11.07], [-0.94, 6.82, 12.2], [-2.84, 1.61, 12.76], [-0.95, 9.29, 12.86], [-2.84, 4.11, 13.34], [-2.84, 9.56, 14.57], [-0.95, 3.84, 15.05], [-2.84, 7.06, 15.15], [-0.95, 1.34, 15.63], [-0.95, 6.8, 16.85], [-2.84, 1.61, 17.33], [-0.95, 9.29, 17.43], [-2.84, 4.11, 17.91], [-2.84, 9.56, 19.14], [-0.95, 3.84, 19.62], [-2.84, 7.06, 19.72], [-0.95, 1.34, 20.2], [-0.95, 6.8, 21.42], [-2.84, 1.61, 21.9], [-0.95, 9.29, 22.0], [-2.84, 4.11, 22.48], [-2.84, 9.56, 23.71], [-0.95, 3.84, 24.19], [-2.84, 7.05, 24.42], [-0.93, 1.32, 24.69], [-0.82, 7.09, 25.93], [-2.87, 1.62, 26.38], [-0.94, 9.5, 26.28], [-3.17, 4.11, 26.52], [-1.92, 0.31, 29.6], [-1.49, 3.9, 28.58], [-2.46, 7.5, 28.61], [-1.01, 8.74, 29.98], [-8.52, 0.51, 6.93], [-10.41, 1.53, 8.29], [-8.52, 9.2, 8.21], [-10.41, 4.1, 8.75], [-10.41, 9.58, 9.89], [-8.52, 3.81, 10.42], [-10.41, 7.09, 10.5], [-8.52, 1.29, 11.07], [-8.52, 6.82, 12.2], [-10.41, 1.61, 12.76], [-8.52, 9.29, 12.86], [-10.41, 4.11, 13.34], [-10.41, 9.56, 14.57], [-8.52, 3.84, 15.05], [-10.41, 7.06, 15.15], [-8.52, 1.34, 15.63], [-8.52, 6.8, 16.85], [-10.41, 1.61, 17.33], [-8.52, 9.29, 17.43], [-10.41, 4.11, 17.91], [-10.41, 9.56, 19.14], [-8.52, 3.84, 19.62], [-10.41, 7.06, 19.72], [-8.52, 1.34, 20.2], [-8.52, 6.8, 21.42], [-10.41, 1.61, 21.9], [-8.52, 9.29, 22.0], [-10.41, 4.11, 22.48], [-10.41, 9.56, 23.71], [-8.52, 3.84, 24.19], [-10.39, 7.06, 24.16], [-8.47, 1.37, 24.81], [-8.6, 7.03, 26.0], [-10.41, 1.74, 26.39], [-8.4, 9.47, 26.39], [-10.99, 4.9, 27.18], [-10.36, 10.31, 27.52], [-9.78, 2.4, 30.03], [-10.33, 6.02, 29.48], [-7.63, 8.82, 29.88], [-1.62, 7.79, 41.09], [-8.32, 1.31, 40.87], [-0.97, 0.04, 40.47], [-10.31, 8.42, 39.75], [-9.35, 0.44, 39.04], [-11.21, 10.19, 38.62], [-1.68, 8.98, 38.19], [-6.39, 1.03, 37.47], [-10.22, 9.44, 36.71], [-8.33, 8.2, 36.3], [-9.29, 1.52, 35.87], [-7.45, 9.93, 35.11], [-6.49, 2.01, 34.34], [-8.35, 0.76, 33.93], [-10.2, 10.42, 33.62], [-0.82, 7.85, 32.87], [-7.38, 10.87, 32.03], [-11.24, 9.67, 31.98], [-9.84, 8.14, 31.06], [-10.57, -0.03, 30.28], [-7.3, 7.79, 41.09], [-2.64, 1.31, 40.87], [-6.65, 0.04, 40.47], [-4.63, 8.42, 39.75], [-3.67, 0.44, 39.04], [-5.54, 10.19, 38.62], [-7.36, 8.98, 38.19], [-0.72, 1.03, 37.47], [-4.54, 9.44, 36.71], [-2.66, 8.2, 36.3], [-3.64, 1.56, 35.87], [-1.8, 9.97, 35.22], [-0.8, 2.01, 34.4], [-2.71, 0.81, 34.02], [-4.56, 10.44, 33.59], [-6.42, 7.94, 32.65], [-1.76, 10.8, 32.26], [-5.44, 9.8, 31.74], [-3.63, 8.52, 31.07], [-4.54, 0.5, 30.54], [-4.46, 2.34, 41.09], [-11.16, 6.76, 40.87], [-3.81, 5.5, 40.47], [-1.79, 2.97, 39.75], [-0.83, 5.9, 39.04], [-2.7, 4.74, 38.62], [-4.52, 3.53, 38.19], [-9.23, 6.49, 37.47], [-1.7, 3.99, 36.71], [-11.17, 2.75, 36.3], [-0.8, 6.98, 35.89], [-10.28, 4.47, 35.2], [-9.29, 7.39, 34.36], [-11.22, 6.17, 34.04], [-1.72, 4.91, 33.55], [-3.6, 2.48, 32.76], [-10.35, 5.35, 32.2], [-2.6, 4.28, 31.67], [-0.98, 2.74, 31.05], [-1.6, 5.85, 30.49], [-10.14, 2.34, 41.09], [-5.48, 6.76, 40.87], [-9.49, 5.5, 40.47], [-7.47, 2.97, 39.75], [-6.51, 5.9, 39.04], [-8.37, 4.74, 38.62], [-10.2, 3.53, 38.19], [-3.55, 6.49, 37.47], [-7.38, 3.99, 36.71], [-5.5, 2.75, 36.3], [-6.47, 6.98, 35.8], [-4.61, 4.49, 35.1], [-3.64, 7.48, 34.36], [-5.5, 6.22, 33.87], [-7.35, 4.93, 33.48], [-9.37, 2.4, 32.76], [-4.57, 5.43, 31.97], [-8.5, 4.33, 31.77], [-7.06, 2.96, 30.83], [-7.77, 5.92, 30.44]], "largest_force_eV_per_A": 0.033}, "notes_on_the_results": {"warnings": ["The joined cell has rearranged, moving an atom of Se in GeSe by 3.0 Å, and another search could end elsewhere.", "The crystals have begun to react or mix, and the values include that. These atoms have lost at least half of their shortest bonds to their own crystal, and are bonded to the other: 5 Ge of GeSe (from Se to Zr) and 4 Se of GeSe (from Ge to Zr).", "The calculated cell of GeSe differs in shape from its measured one by over 5%, so the fit and the strains may not be the real crystal's."]}, "run_times": ["structure search with the learned potential PET-MAD and D3 (200 atoms): 840 s on 16 vCPUs (AMD EPYC).", "r²SCAN+rVV10 potentials and edges of a bulk crystal in our DFT code (8 atoms): 7 s on 16 vCPUs (AMD EPYC).", "HSE06 band edges of a bulk crystal in our DFT code (8 atoms): 10 s on 16 vCPUs (AMD EPYC).", "r²SCAN+rVV10 relaxation of a slab in our DFT code, 7 runs (80 to 200 atoms): 75 to 2,771 s each on 16 vCPUs (AMD EPYC).", "r²SCAN+rVV10 single point of a slab in our DFT code, 4 runs (120 to 200 atoms): 108 to 562 s each on 60 vCPUs (AMD EPYC, Intel Xeon).", "r²SCAN+rVV10 single point of a slab in our DFT code, 3 runs (80 atoms): 40 to 88 s each on 16 vCPUs (AMD EPYC)."]}